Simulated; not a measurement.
{"formula": "LaIn", "space_group": "P4/mmm", "property": "relaxed structure and formation energy", "method": {"name": "r²SCAN", "program": "dft", "known_error": "On alloys and other crystals with few anions or none in our tests, it missed measured formation enthalpies by 0.05 eV per atom and volumes by 1.5% on average. Its competing phases and elements may have used any of our builds. Put on one zero, their energies agreed within 0.13 meV per atom in nine of ten, but about one magnetic run in fifty ended in another state."}, "notes": ["The hull is built from a list of measured and predicted phases of these elements, in the same method. Most of those were relaxed by a learned potential and then loosely by DFT, which in a few left the potential's cell as it was.", "The states at the Fermi level are averaged over about 0.1 eV.", "The formation energy is relative to double hcp La and tetragonal In."], "caution": "Some of these results are doubtful; see the notes after them.", "structure": {"cell": {"a": 3.688, "c": 4.506}, "sites": [["La", "1a", 0, 0, 0], ["In", "1d", 0.5, 0.5, 0.5]], "relaxed_in": "r²SCAN", "before_relaxation": {"source": "a calculated one from the Alexandria database", "space_group": "P4/mmm", "cell": {"a": 3.766, "c": 4.342}, "sites": [["La", "1a", 0, 0, 0], ["In", "1d", 0.5, 0.5, 0.5]]}}, "values": {"formation_energy_eV_per_atom": -0.639, "energy_above_hull_meV_per_atom": 21, "cohesive_energy_eV_per_atom": 3.8, "band_gap_eV": 0.0, "states_at_fermi_level_per_eV_per_atom": 0.61, "unenhanced_sommerfeld_coefficient_mJ_per_K2_per_mol_of_atoms": 1.43, "density_g_per_cm3": 6.87, "volume_Å3_per_atom": 30.64, "magnetic_order": "none", "dimensions_of_bonding": 3, "is_polar": false, "nearest_neighbours_Å": {"La–In": 3.45}, "neighbours": {"La": "8 In at 3.45 Å and 4 La at 3.69 Å [cuboctahedron]", "In": "8 La at 3.45 Å and 4 In at 3.69 Å [cuboctahedron]"}, "lowest_mixture_of_other_formulas": [{"formula": "La16In13", "space_group": "P-62m", "share_of_atoms": 0.707, "formation_energy_eV_per_atom": -0.595, "structure_is_by_analogy": true}, {"formula": "La3In5", "space_group": "Cmcm", "share_of_atoms": 0.293, "formation_energy_eV_per_atom": -0.686, "structure_is_by_analogy": true}], "energy_above_that_mixture_meV_per_atom": -17}, "notes_on_the_results": {"notes": ["DFT reaches this structure both by itself and after a learned potential has taken the relaxation's first steps. No distortion of lower symmetry was looked for, except any that an order of spins or orbitals brings, so the crystal may be unstable against one.", "The crystal lies 21 meV per atom above another structure of this formula, one from our own calculations in space group I4/mmm. That structure has a formation energy of −0.660 eV per atom and 30.5 Å³ per atom, and is listed with 8 atoms in its primitive cell. On its own mesh of k-points, that structure's gap is zero in r²SCAN.", "Another structure of this formula, one from the Materials Project in space group Pm-3m, lies 2 meV per atom below the crystal, which counts as a tie, and its volume is about 2% larger.", "No lower state came from starting with parallel or opposed spins."]}, "run_times": {"relaxation_and_ground_state": ["The learned potential PET-MAD, first guess at the structure, which DFT may not use (2 atoms): 14 s on 4 vCPUs (AMD EPYC).", "r²SCAN single point, 10 runs: from 5 s (2 atoms, 150 k-points, spin-polarised) to 13 s (4 atoms, 432 k-points, spin-polarised, light settings) on 4 vCPUs (AMD EPYC), summing to 80 s.", "r²SCAN relaxation, 4 runs (2 atoms): from 8 s (588 k-points, 2 steps) to 20 s (3,240 k-points, 6 steps) on 4 vCPUs (AMD EPYC), summing to 65 s.", "r²SCAN single point with band energies (2 atoms, 720 k-points, bands at 315 k-points): 6 s on 4 vCPUs (AMD EPYC).", "Together these used 11 vCPU-minutes."]}}